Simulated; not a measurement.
{"formula": "Mg2TiO4", "space_group": "P4_122", "property": "point defect", "of": {"defect": "Mg on Ti's site"}, "method": {"name": "HSE06 supercell at one k-point, with the atoms held where r²SCAN left them after a search in PBEsol, and corrected for its size", "program": "VASP 6.6.1, with our DFT code for the band gap and the permittivities, and pydefect 0.10.1 for the correction", "known_error": "This sort of defect wasn't checked systematically, but donors' levels deeper than 0.1 eV were 0.3 eV from measured ones on average, and anion vacancies' 0.5 eV; it binds localised holes less deeply than our study in r²SCAN, by up to 2 eV in the widest gaps."}, "notes": ["Charges from +2 to −2 were calculated, in a supercell of 112 atoms whose images lie 11.9 Å apart. There, at one mean-value k-point, away from Γ, VASP relaxed 15 defect structures with PBEsol, and then, with r²SCAN, the best at each charge that the defect held. A relaxation stops, often at its first step in the second functional, once it is predicted to gain under 4 meV more in the first or 8 meV in the second, and that gain is counted. One that runs out of steps may have up to 50 meV left. The size correction (after Kumagai and Oba) uses a static permittivity of 13.0 to 18.7 by axis.", "This Mg has no valence electron left to give once the defect's charge is −2, so at 0 the further holes are on the host's atoms, some of which may have formed a new bond. Only the nearest neighbours are listed, so longer bonds may be left out.", "In such a compound of Ti, HSE06's gap may be too wide as well as too narrow, and the levels' depths err with it.", "The remaining notes are on the crystal's structure and ground state.", "In a wide-gap oxide of Ti, V, Nb, Ta, Mo or W, the gap in r²SCAN is typically 0 to 15% below the measured edge of absorption, by our tests."], "caution": "Some of these results are doubtful; see the notes after them.", "values": {"host_band_gap_eV": 5.23, "stable_charges": [0, -2], "further_charges_may_be_stable": true, "transition_levels": [{"charges": "0/-2", "above_valence_band_eV": 1.67, "below_conduction_band_eV": 3.56}]}, "structure": {"cell": {"a": 5.978, "c": 8.396}, "sites": [["Mg", "4a", 0, 0.2485, 0], ["Mg", "4c", 0.2521, 0.2521, 0.375], ["Ti", "4b", 0.5, 0.2365, 0], ["O", "8d", 0.0266, 0.2627, 0.7523], ["O", "8d", 0.2607, 0.4831, 0.9834]], "relaxed_in": "r²SCAN", "starting_structure": "a calculated one from the Materials Cloud three-dimensional crystals database, as copied in the data set Massive Atomic Diversity"}, "ground_state": {"method": "r²SCAN", "program": "our DFT code", "energy_above_hull_meV_per_atom": 5, "magnetic_order": "none"}, "notes_on_the_results": {"notes": ["VASP then ran HSE06 on four of the defect's structures and on the perfect cell, with the atoms held. Those are the states that were stable in r²SCAN or might become so, and the hybrid hasn't tested any other charge. The valence-band top is the perfect cell's highest level, moved by r²SCAN's step from its k-point to the true top, and the gap of 5.2 eV is HSE06's by our DFT code.", "As the Fermi level rises through the gap, the defect's charge goes from 0 to −2. (0/−2) lies 1.67 eV above the valence-band top and 3.56 eV below the conduction-band bottom. It takes more than one electron at once (negative U), and there the charge −1 lies 0.11 eV higher. No positive state was found to be stable in the gap.", "Counting from the valence-band top, the study from r²SCAN's energies, in the same gap, has (0/−1) unsettled at 0.95 eV; (−1/−2) at 2.17 eV. That study's energy at a charge of −1 isn't plain r²SCAN's, whose self-interaction tends to spread a carrier. The trapped hole's energy is taken from its orbital, as calculated in the same structure without that carrier.", "At a charge of −2, it has 6 O at 2.02 to 2.15 Å, where Ti had 6 O at 1.89 to 2.06 Å. At a charge of 0, it has 6 O at 1.96 to 2.06 Å, where Ti had 6 O at 1.89 to 2.06 Å, and lies 0.3 Å off the site, and 2 O atoms have moved 0.7 Å off their sites.", "With self-interaction taken out, the study in r²SCAN traps a hole 2.17 eV from the valence-band top, at a charge of −1. Methods can differ by half an eV or more on such a carrier, even on one structure.", "At a charge of +1, r²SCAN's own state would be stable. It is left out, since this method can't put a further hole's energy on the same footing as the trapped first one's, so the defect may well turn positive."]}, "run_times": {"this_property": ["Our DFT code, r²SCAN single point (28 atoms, 36 k-points): 13 s on 4 vCPUs (AMD EPYC).", "Our DFT code, HSE06 single point (28 atoms, 32 k-points): 52 s on 16 vCPUs (AMD EPYC).", "Our DFT code, r²SCAN single point with band energies (28 atoms, 64 k-points, bands at 4 k-points): 22 s on 4 vCPUs (AMD EPYC).", "Our DFT code, r²SCAN DFPT Γ-point phonons, permittivity and Born charges with their ground state (28 atoms, 36 k-points, further k-points of its own for the field's response): 76 s on 16 vCPUs (AMD EPYC).", "pydefect, finite-size charge corrections, 27 runs: 2 to 4 s each on 4 vCPUs, summing to 69 s.", "Its runs, timed or not, include those on the perfect crystal, and the semilocal search for the defect's structures."]}}